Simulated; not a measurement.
{"formula": "Cu2CdSiSe4", "space_group": "Pmn2_1", "property": "point defect", "of": {"defect": "P on Si's site"}, "method": {"name": "r²SCAN supercell at one k-point, searched from several starting structures in PBEsol, corrected for its size, and set against HSE06's band edges", "program": "VASP 6.6.1, with our DFT code for the band edges and the permittivity, and pydefect 0.10.1 for the correction", "known_error": "Twenty donors' levels were 0.15 eV from measured ones on average, but the seven deeper than 0.1 eV were 0.4 off and the worst 1.4; formation energies were 0.5 eV off for Schottky and Frenkel pairs, nearly all in halides, and a like calculation of neutral oxygen vacancies was 0.8 eV off."}, "notes": ["Charges from +1 to −1 were calculated, in a supercell of 48 atoms whose images lie 9.5 Å apart. There, at one mean-value k-point, away from Γ, VASP relaxed ten defect structures with PBEsol, and then, with r²SCAN, the best at each charge that the defect held. A relaxation stops, often at its first step in the second functional, once it is predicted to gain under 4 meV more in the first or 8 meV in the second, and that gain is counted. One that runs out of steps may have up to 50 meV left. The size correction (after Kumagai and Oba) uses a static permittivity of 10.0 to 11.0 by axis.", "The remaining notes are on the crystal's structure and ground state.", "r²SCAN puts Cu's and Ag's filled d levels too high, so such a compound's gap is typically 0.6 to 1.1 eV too narrow, and can close."], "caution": "Some of these results are doubtful; see the notes after them.", "structure": {"cell": {"a": 8.016, "b": 6.809, "c": 6.569}, "sites": [["Cu", "4b", 0.2521, 0.1755, 0], ["Cd", "2a", 0, 0.6514, 0.0052], ["Si", "2a", 0, 0.3218, 0.5073], ["Se", "2a", 0, 0.2924, 0.1576], ["Se", "2a", 0, 0.6474, 0.6003], ["Se", "4b", 0.2277, 0.1572, 0.635]], "relaxed_in": "r²SCAN", "starting_structure": "a calculated one from the Materials Project"}, "values": {"host_band_gap_eV": 1.57, "stable_charges": [1, 0, -1], "transition_levels": [{"charges": "+1/0", "above_valence_band_eV": 1.04, "below_conduction_band_eV": 0.53}, {"charges": "0/-1", "above_valence_band_eV": 1.2, "below_conduction_band_eV": 0.37}], "formation_energy_with_fermi_level_at_valence_band_top_eV": {"+1": 0.89, "0": 1.93, "-1": 3.13}, "formation_energy_with_fermi_level_in_mid_gap_eV": 1.67, "growth_for_these_energies": {"favours_the_defect": "most", "chemical_potentials_from_elements_at_0_K_eV": {"P": -0.24, "Si": -0.44}, "in_equilibrium_with": ["solid Cd₄SiSe₆ from the Materials Project", "solid Cu₃SiSe₄ from OQMD", "solid Cu₂P from Alexandria", "solid CuSi₂P₃ from Alexandria"]}, "unpaired_electrons": {"+1": 0, "0": 1, "-1": 0}, "capture_of_a_carrier": {"charge_before": 0, "captures": "hole", "zero_phonon_line_eV": 1.04, "relaxation_energy_eV": 0.22, "mean_phonon_energy_meV": 18, "huang_rhys_factor": 12.1, "classical_barrier_to_nonradiative_capture_eV": 0.74, "emission_peak_if_radiative_eV": 0.81, "emission_width_at_300_K_eV": 0.26}}, "ground_state": {"method": "r²SCAN", "program": "our DFT code", "energy_above_hull_meV_per_atom": 0, "magnetic_order": "none"}, "notes_on_the_results": {"notes": ["Aligned by the mean electrostatic potential, HSE06's valence-band top lies 0.62 eV below r²SCAN's, and its conduction-band bottom 0.15 eV above r²SCAN's, whose gap is 0.80 eV with the supercell's settings. Unless it is said below, a deep level stays put while those edges move, so its depth changes by that edge's shift.", "At a charge of +1, it has 4 Se at 2.27 to 2.32 Å, where Si had 4 Se at 2.30 Å. At a charge of 0, with one unpaired electron and 69% of the atoms' spin on four Se and one P, it has 4 Se at 2.35 to 2.45 Å, where Si had 4 Se at 2.30 Å. At a charge of −1, it has 3 Se at 2.32 to 2.35 Å, where Si had 4 Se at 2.30 Å, and lies 1.5 Å off the site.", "At a charge of 0 the defect can capture a hole from the valence-band top, which frees 1.04 eV. The atoms then move, by 2.7 amu^½ Å in mass-weighted distance, and give 0.22 eV to phonons, so the emission peaks at 0.81 eV. Of that relaxation, 0.03 eV is the correction for the cell's size, mostly for the ions' polarisation beyond it. The motion and its forces are only those within the cell. By the forces that set off that motion, the phonons' mean energy is 18 meV, and so the Huang–Rhys factor is 12. That makes the band 0.15 eV wide at half its height in the cold, and 0.26 eV at 300 K. The two states' parabolas cross 0.74 eV up, which is the classical barrier to capture without light. Any error in HSE06's gap passes into these energies. Stiff modes rule the phonons' mean energy, so the Huang–Rhys factor is a lower bound. In our tests in GaN, this method's emission peaks were 0.15 to 0.9 eV too low.", "The charge 0 is stable by only 0.08 eV, which is within this method's error, so it may not be stable at all. Only the nearest neighbours are listed, so longer bonds may be left out."]}, "run_times": {"this_property": ["Our DFT code, r²SCAN single point (16 atoms, 36 k-points): 22 s on 4 vCPUs (AMD EPYC).", "Our DFT code, HSE06 single point with band energies (16 atoms, 54 k-points, bands at 1 k-point): 3.5 min on 16 vCPUs (AMD EPYC).", "Our DFT code, r²SCAN single point with band energies (16 atoms, 54 k-points, bands at 4 k-points): 33 s on 4 vCPUs (AMD EPYC).", "Our DFT code, r²SCAN DFPT Γ-point phonons, permittivity and Born charges with their ground state (16 atoms, 120 k-points, further k-points of its own for the field's response): 5.0 min on 16 vCPUs (AMD EPYC).", "pydefect, finite-size charge corrections, 12 runs: 2 to 3 s each on 4 vCPUs (AMD EPYC), summing to 26 s.", "Its runs, timed or not, include those on the perfect crystal, and any on an element, but not those behind its hull of competing phases."]}}